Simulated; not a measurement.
{"formula": "PdAu6Al", "space_group": "Amm2", "property": "optical response and colour of a metal", "method": {"name": "r²SCAN", "program": "dft", "known_error": "In our tests on 21 metals, its reflectance near 633 nm missed the measured one by 4 percentage points in the median, but by 19 to 28 in copper, TiN and AuAl₂, and in an earlier test by 38 in VN."}, "notes": ["The spectrum is that of independent particles, without local fields or spin–orbit coupling. The free electrons' damping isn't calculated, but taken as 0.1 eV. The transitions between bands are smeared by 0.1 eV, and their lifetimes, which would smooth peaks and dips, are left out.", "A reflectance is a flat surface's at normal incidence, and the colour is that of its mirror reflection in daylight. They and ε are means over polarisations. The film is free-standing and has that mean ε, and the sunlight is AM1.5G. The sphere is far smaller than the wavelength, and a value for a range is a mean over photon energy.", "r²SCAN puts the filled d bands of Au too high, so any transitions from them begin too low, in a true metal by some tenths of an eV.", "The lowest plasmon is taken as the first energy at which ε₁ rises through zero with an ε₂ under 2, or under 5 if that zero is sharp."], "structure": {"cell": {"a": 3.745, "b": 8.466, "c": 8.479}, "sites": [["Pd", "2a", 0, 0, 0], ["Au", "2a", 0, 0, 0.4701], ["Au", "2b", 0.5, 0, 0.7371], ["Au", "4d", 0, 0.2401, 0.2353], ["Au", "4e", 0.5, 0.2477, 0.985], ["Al", "2b", 0.5, 0, 0.2146]], "relaxed_in": "r²SCAN", "starting_structure": "a calculated one from the Alexandria database"}, "values": {"unscreened_plasma_energy_of_free_electrons_eV": 5.99, "least_unscreened_plasma_energy_over_polarisations_eV": 5.61, "polarisation_of_plasmon_and_onset": "along c", "lowest_plasmon_eV": null, "interband_onset_eV": null, "reflectance_percent": {"450 nm": 51, "550 nm": 59, "633 nm": 71, "650 nm": 73}, "permittivity_at_633_nm": {"ε1": -11, "ε2": 10}, "interband_ε2": {"0.5 eV": 155, "0.75 eV": 58, "1 eV": 35, "1.25 eV": 22, "1.5 eV": 15, "2 eV": 9.4, "3 eV": 9.0, "5 eV": 5.1}, "plasmonic_quality_−ε1/ε2_at_633_nm": 1.1, "colour_CIELAB": {"L*": 82, "a*": 5, "b*": 9, "C*": 10}, "sunlight_absorbed_by_an_opaque_piece_percent": 27, "daylight_through_a_10_nm_film_percent": 38, "width_of_hyperbolic_range_eV": 0.0, "absorption_of_a_small_sphere_in_water_um2_per_um3": {"400 to 700 nm": 24, "700 to 1350 nm": 2.9}, "mean_interband_ε2_from_800_to_2500_nm": 46}, "ground_state": {"method": "r²SCAN", "program": "dft", "energy_above_hull_meV_per_atom": 43, "magnetic_order": "none"}, "notes_on_the_results": {"notes": ["The free electrons' plasma energy is 5.99 eV (5.6 along a, 5.7 along b and 6.6 along c). The plasmon is given for light polarised along c, where the crystal conducts best. That polarisation's ε₁ first rises through zero at 5.28 eV, but with an ε₂ of 5.0 that is too damped to count as a plasmon. With such a loss a zero counts only if its width is under a fifth of its energy, and this one's width is more than that energy. That polarisation has no plasmon up to 24 eV.", "For light polarised along c, the ε₂ of the transitions between bands is already over 1 at 0.3 eV, the lowest energy that is looked at, so no onset is given.", "At 633 nm, depending on the polarisation, it reflects 69% along a, 69% along b and 74% along c, a contrast of 5 points.", "The absorption of a small sphere of it in water has no strong, clear peak between 0.5 and 5 eV, but rises to 75 μm² per μm³ by 5 eV. The sphere's plasmon needs ε₁ near −3.5 and a small ε₂.", "From 5.17 eV to 5.32 eV, ε₁ is negative for one polarisation and positive for another. But to count as hyperbolic it has to be larger in size than ε₂ in both, and no such range is 0.05 eV wide. Within that stretch it comes nearest at 5.24 eV, where ε is −0.15 + 4.8i along a, 0.15 + 4.9i along b and −0.04 + 5.0i along c."]}, "run_times": {"this_property": ["r²SCAN single point with independent-particle optics (8 atoms, 400 k-points, 200-point k-mesh for the optics, 115 bands, k·p interpolation between the k-points): 91 s on 4 vCPUs (AMD EPYC)."]}}